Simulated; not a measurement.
{"material": "amorphous SiO₂/largely crystalline HfO₂ with an oxide layer of W, at 3.6×10¹⁴ cations/cm²", "family": "thinner and thicker dipole layers between amorphous silica and largely crystalline hafnia", "design": {"dopant": "W", "codopant": null, "share": 50, "cations": 4}, "added_cations_1e14_per_cm2": {"W": 3.63}, "method": "Learned potentials made this structure. NEP89 quenched the two films, and PET-MAD relaxed them, and then, with every mass set to 25 u, melted the middle of the stack at 5000 K, held it at 3200 K for 4.5 ps, cooled it to 1400 K in 9 ps and then to 100 K, and relaxed it. r²SCAN at 500 eV (PAW, Γ point, dipole correction) then relaxed it for up to 12 steps, towards 0.12 eV/Å. Atoms tagged 0 stayed where the potentials put them, and those tagged 2 moved as one body. The undoped stacks' and crystalline oxides' values were calculated beforehand in the DFT code, with the same PAW files. A threshold shift is the vacuum step of a blank, which is the same stack with a layer of HfO₂, less this stack's. The blank's layer has as many cations as this one. What HSE06 adds to the blank is taken from a blank with eight. No cell was tested for whether bonds still join the silica to the hafnia.", "check_against_measurements": "At this dose the method failed its check. With La, Al and Y, mean shifts from the blank were 0.165 V off, where predicting no shift gives 0.166, though the three came out in the measured order. From the stack with no layer, which wasn't the check's zero, they were 0.05 V off. The measured values were interpolated or scaled from other doses, and the other elements and quantities are unchecked at this one. No measured shift was compared for W.", "limits": "There is no silicon channel, gate metal or fixed charge, and the layer was put at the interface by hand. The potentials have no explicit long-range electrostatics. PET-MAD's energies favour large dipoles more than r²SCAN's do, so it probably exaggerates differences between layers. The slab's free faces can set its gap. The melt's height is fixed by an assumed volume for each oxide, which the added thickness mostly repeats.", "note": "This is one small glass. Its step scatters from glass to glass by 0.6 to 1.2 V, depending on the layer, so only the mean of many is a prediction. A state's shares are as the DFT code divides it among the atoms, and another division would give other shares.", "zero_of_the_shifts": "The blank only adds HfO₂ to HfO₂, which should shift nothing, yet its vacuum step lies 0.21 ± 0.05 V from that of the stack with no layer, for an unknown cause. So the zero of these shifts is unsure by about that much, and those from the blank were mostly more negative than the measured ones. This layer's mean shift is negative from the blank and positive from the stack with no layer, so the calculation doesn't show which way it moves a threshold.", "threshold_shift_of_all_cells_V": {"mean": -0.189, "standard_error": 0.075, "cells": 126, "mean_from_the_stack_with_no_layer": 0.023}, "r2SCAN": {"vacuum_step_hafnia_less_silica_eV": -1.443, "slab_gap_eV": 2.995, "highest_filled_state_shares": {"O": 0.95, "Si": 0.0, "Hf": 0.05, "W": 0.0}, "lowest_empty_state_shares": {"O": 0.38, "Si": 0.0, "Hf": 0.06, "W": 0.56}, "threshold_shift_V": -0.02, "largest_force_left_eV_per_angstrom": 0.112, "dopants": {"W": {"effective_coordination_number": 4.4, "oxygen_bond_angstrom": 1.838, "share_of_its_oxygens_on_Si": 0.28, "share_of_its_oxygens_on_Hf": 0.56}}, "Si_O_Si_bridges": 44, "oxygens_on_one_Si": 8, "O_O_bonds": 0}, "structure_from_the_learned_potentials": {"cell_angstrom": [10.5, 10.5, 28.0], "elements": "O Si O Si O O Si Si O Si O Si O O O O Si O O O O Si Si O O O Si O O O O O Si O O O O Si O O O O Si O O Si Si Si O O O Si O O Si O O O O O O Si Si O O O O O Si Si Si Si O O O O O Hf O Hf O Hf O O O O Hf O O O Hf O O O Hf Hf O O O O O Hf O O O Hf O O O O O Hf Hf Hf Hf Hf Hf O O Hf O O O O Hf Hf O Hf O O Hf O Hf O O O O Hf Hf Hf O O O O O W O O O O W O W O O W O O O O", "tags": "1100011110000011101010000110011010101000100101000000110010011111111111001212111211112212122112111112212212221221121221222122121222221111221212111111111111111111", "positions_angstrom": [[5.612, 8.994, 11.427], [6.962, 2.324, 10.997], [5.775, 4.204, 5.282], [0.482, 7.724, 5.926], [7.397, 4.171, 7.292], [2.374, 3.687, 9.728], [5.617, 10.323, 10.501], [2.504, 4.534, 13.509], [6.325, 3.542, 11.841], [7.151, 4.893, 5.845], [1.87, 5.605, 8.161], [2.647, 4.184, 8.171], [4.549, 8.046, 6.183], [10.038, 4.964, 7.157], [6.932, 2.606, 9.395], [5.553, 6.412, 10.778], [6.57, 6.401, 9.49], [0.224, 9.252, 5.381], [7.511, 7.732, 9.525], [6.677, 8.81, 7.296], [5.918, 1.128, 11.368], [1.114, 0.074, 5.834], [10.056, 5.0, 5.526], [2.691, 8.866, 8.086], [0.391, 0.531, 7.202], [8.526, 7.875, 13.399], [1.19, 3.682, 10.877], [0.072, 7.45, 7.501], [1.223, 1.496, 5.052], [10.098, 6.322, 9.618], [0.827, 2.188, 11.405], [8.544, 4.627, 5.021], [3.004, 9.27, 9.583], [0.797, 4.043, 5.045], [1.698, 8.204, 17.759], [3.434, 2.932, 5.337], [6.852, 10.263, 9.467], [5.918, 7.465, 6.814], [4.088, 4.281, 7.436], [10.306, 6.548, 5.043], [4.034, 7.576, 12.844], [8.363, 1.619, 7.387], [0.286, 5.98, 8.182], [8.817, 5.644, 12.098], [2.669, 10.062, 5.887], [5.666, 4.065, 13.222], [9.507, 0.617, 8.009], [7.537, 9.067, 8.642], [5.611, 6.534, 8.107], [2.092, 7.518, 5.874], [8.942, 9.605, 8.114], [4.738, 3.371, 6.239], [10.157, 4.064, 10.406], [9.854, 1.158, 9.484], [7.131, 2.637, 7.777], [1.788, 3.089, 7.299], [7.688, 5.251, 9.772], [5.706, 2.26, 7.01], [6.842, 6.506, 5.877], [10.288, 9.889, 16.371], [4.205, 10.364, 9.701], [9.934, 1.379, 11.073], [4.696, 7.656, 11.347], [3.475, 7.912, 10.33], [1.716, 4.646, 12.08], [10.264, 10.488, 11.885], [1.497, 8.419, 12.547], [1.673, 9.858, 10.269], [1.239, 9.834, 11.831], [9.152, 5.36, 10.544], [1.808, 2.898, 5.661], [3.081, 8.616, 6.521], [1.72, 3.418, 14.395], [2.105, 8.968, 22.975], [7.794, 1.713, 16.686], [5.606, 8.965, 22.971], [7.178, 6.954, 15.42], [7.703, 8.382, 18.886], [5.852, 3.041, 14.465], [3.856, 2.568, 22.537], [0.924, 5.974, 16.859], [3.687, 4.289, 18.726], [0.261, 0.928, 18.299], [7.625, 9.819, 17.347], [3.858, 4.037, 21.146], [7.358, 4.036, 21.155], [5.87, 9.383, 16.053], [2.114, 6.524, 22.919], [2.36, 10.342, 19.238], [0.355, 4.04, 21.158], [7.355, 2.563, 22.541], [8.748, 10.196, 19.461], [5.612, 0.119, 19.348], [9.105, 6.524, 22.926], [0.309, 2.806, 19.046], [0.328, 6.48, 18.77], [2.22, 5.789, 14.588], [9.566, 7.908, 18.569], [1.976, 5.217, 19.318], [2.109, 3.716, 22.967], [7.36, 1.311, 20.955], [5.912, 6.39, 16.899], [3.864, 6.566, 20.96], [0.348, 1.314, 20.96], [5.197, 0.599, 16.801], [5.608, 5.155, 21.443], [0.353, 9.286, 21.161], [7.359, 6.564, 20.964], [3.894, 5.675, 17.23], [3.854, 9.286, 21.154], [9.104, 3.715, 22.975], [5.821, 2.594, 16.383], [0.515, 4.456, 15.587], [3.857, 7.817, 22.547], [2.672, 6.979, 16.222], [0.355, 7.819, 22.554], [9.106, 5.156, 21.45], [0.256, 3.39, 17.175], [5.607, 1.272, 22.907], [7.356, 7.816, 22.551], [3.855, 1.311, 20.955], [4.021, 2.897, 17.246], [7.358, 9.283, 21.156], [5.607, 6.522, 22.92], [3.898, 1.111, 18.585], [0.354, 2.568, 22.545], [4.567, 7.699, 15.831], [5.607, 10.4, 21.438], [0.358, 6.566, 20.969], [9.104, 8.967, 22.979], [2.104, 10.403, 21.443], [5.603, 3.714, 22.967], [7.421, 4.337, 18.749], [5.519, 4.986, 19.345], [7.504, 10.049, 14.827], [5.897, 8.229, 17.809], [2.104, 1.276, 22.911], [9.104, 10.403, 21.444], [7.438, 1.043, 18.757], [2.109, 5.156, 21.445], [2.45, 2.61, 19.127], [9.102, 1.273, 22.918], [6.438, 5.486, 13.455], [9.445, 5.066, 19.274], [2.507, 0.068, 12.724], [8.781, 0.377, 15.783], [4.067, 4.367, 13.151], [8.477, 1.973, 11.514], [7.447, 6.367, 18.243], [9.562, 1.456, 14.71], [1.272, 10.065, 17.646], [4.562, 9.831, 14.33], [8.111, 6.295, 13.858], [9.402, 5.319, 14.757], [6.658, 4.406, 16.832], [3.114, 9.036, 13.625], [2.188, 8.652, 15.091], [6.11, 2.604, 18.605], [8.73, 2.664, 19.058], [2.558, 0.386, 16.812]]}, "structure_after_r2SCAN": {"cell_angstrom": [10.5, 10.5, 28.0], "elements": "O Si O Si O O Si Si O Si O Si O O O O Si O O O O Si Si O O O Si O O O O O Si O O O O Si O O O O Si O O Si Si Si O O O Si O O Si O O O O O O Si Si O O O O O Si Si Si Si O O O O O Hf O Hf O Hf O O O O Hf O O O Hf O O O Hf Hf O O O O O Hf O O O Hf O O O O O Hf Hf Hf Hf Hf Hf O O Hf O O O O Hf Hf O Hf O O Hf O Hf O O O O Hf Hf Hf O O O O O W O O O O W O W O O W O O O O", "tags": "1100011110000011101010000110011010101000100101000000110010011111111111001212111211112212122112111112212212221221121221222122121222221111221212111111111111111111", "positions_angstrom": [[5.588, 8.972, 11.452], [7.001, 2.278, 10.98], [5.775, 4.204, 5.282], [0.482, 7.724, 5.926], [7.397, 4.171, 7.292], [2.394, 3.642, 9.704], [5.621, 10.304, 10.527], [2.593, 4.424, 13.375], [6.423, 3.55, 11.768], [7.151, 4.893, 5.845], [1.87, 5.605, 8.161], [2.647, 4.184, 8.171], [4.549, 8.046, 6.183], [10.038, 4.964, 7.157], [6.952, 2.573, 9.385], [5.6, 6.389, 10.766], [6.594, 6.385, 9.466], [0.224, 9.252, 5.381], [7.527, 7.719, 9.507], [6.677, 8.81, 7.296], [5.925, 1.118, 11.378], [1.114, 0.074, 5.834], [10.056, 5.0, 5.526], [2.691, 8.866, 8.086], [0.391, 0.531, 7.202], [8.774, 7.737, 13.373], [1.192, 3.626, 10.827], [0.072, 7.45, 7.501], [1.223, 1.496, 5.052], [10.112, 6.306, 9.628], [0.829, 2.151, 11.397], [8.544, 4.627, 5.021], [3.027, 9.258, 9.578], [0.797, 4.043, 5.045], [1.88, 7.951, 17.669], [3.434, 2.932, 5.337], [6.859, 10.237, 9.499], [5.918, 7.465, 6.814], [4.088, 4.281, 7.436], [10.306, 6.548, 5.043], [4.035, 7.444, 12.799], [8.363, 1.619, 7.387], [0.286, 5.98, 8.182], [8.82, 5.514, 12.056], [2.669, 10.062, 5.887], [5.736, 4.004, 13.15], [9.507, 0.617, 8.009], [7.537, 9.067, 8.642], [5.611, 6.534, 8.107], [2.092, 7.518, 5.874], [8.942, 9.605, 8.114], [4.738, 3.371, 6.239], [10.172, 4.011, 10.32], [9.87, 1.131, 9.484], [7.131, 2.637, 7.777], [1.788, 3.089, 7.299], [7.71, 5.229, 9.715], [5.706, 2.26, 7.01], [6.842, 6.506, 5.877], [10.479, 9.635, 16.207], [4.225, 10.352, 9.704], [9.954, 1.314, 11.073], [4.709, 7.608, 11.322], [3.514, 7.886, 10.288], [1.721, 4.606, 12.012], [10.286, 10.42, 11.872], [1.524, 8.327, 12.499], [1.706, 9.837, 10.278], [1.26, 9.763, 11.832], [9.164, 5.298, 10.494], [1.808, 2.898, 5.661], [3.081, 8.616, 6.521], [1.87, 3.259, 14.244], [2.342, 8.714, 22.783], [8.023, 1.455, 16.476], [5.842, 8.712, 22.779], [7.286, 6.945, 15.343], [7.888, 8.119, 18.734], [5.881, 2.904, 14.324], [4.093, 2.315, 22.345], [1.101, 5.729, 16.74], [3.907, 4.02, 18.561], [0.522, 0.701, 18.13], [7.833, 9.528, 17.151], [4.095, 3.784, 20.954], [7.594, 3.783, 20.963], [6.077, 9.071, 15.898], [2.35, 6.272, 22.727], [2.603, 10.071, 19.047], [0.591, 3.787, 20.966], [7.591, 2.31, 22.35], [8.971, 9.949, 19.265], [5.843, -0.137, 19.174], [9.341, 6.27, 22.734], [0.538, 2.603, 18.862], [0.553, 6.277, 18.627], [2.319, 5.643, 14.475], [9.746, 7.645, 18.434], [2.181, 4.931, 19.14], [2.345, 3.463, 22.775], [7.596, 1.058, 20.763], [6.064, 6.133, 16.796], [4.1, 6.313, 20.769], [0.584, 1.061, 20.768], [5.456, 0.344, 16.66], [5.844, 4.902, 21.251], [0.589, 9.033, 20.969], [7.595, 6.311, 20.772], [4.057, 5.401, 17.071], [4.09, 9.033, 20.962], [9.34, 3.462, 22.783], [6.023, 2.339, 16.201], [0.651, 4.279, 15.441], [4.093, 7.564, 22.356], [2.834, 6.755, 16.123], [0.592, 7.566, 22.362], [9.342, 4.903, 21.259], [0.449, 3.148, 16.978], [5.843, 1.019, 22.715], [7.592, 7.563, 22.359], [4.091, 1.058, 20.763], [4.256, 2.632, 17.099], [7.594, 9.03, 20.965], [5.843, 6.269, 22.728], [4.121, 0.832, 18.399], [0.59, 2.315, 22.353], [4.704, 7.462, 15.738], [5.843, 10.146, 21.246], [0.594, 6.314, 20.777], [9.34, 8.714, 22.787], [2.34, 10.15, 21.252], [5.839, 3.461, 22.776], [7.664, 4.083, 18.55], [5.748, 4.757, 19.139], [7.622, 9.828, 14.63], [6.068, 7.965, 17.703], [2.34, 1.023, 22.72], [9.34, 10.15, 21.253], [7.659, 0.783, 18.556], [2.345, 4.903, 21.253], [2.664, 2.347, 18.947], [9.338, 1.02, 22.726], [6.51, 5.389, 13.515], [9.684, 4.804, 19.094], [2.516, -0.025, 12.756], [8.946, 0.092, 15.571], [4.147, 4.306, 12.982], [8.499, 1.906, 11.514], [7.671, 6.114, 18.051], [9.736, 1.12, 14.46], [1.469, 9.831, 17.452], [4.634, 9.635, 14.279], [8.235, 6.192, 13.817], [9.486, 5.183, 14.711], [6.874, 4.165, 16.64], [3.15, 8.918, 13.59], [2.271, 8.466, 15.067], [6.366, 2.368, 18.419], [8.97, 2.392, 18.857], [2.766, 0.155, 16.629]]}, "run_times": ["melt and quench of 2 cells with the learned potential PET-MAD, 64 runs (160 atoms): 2,167 to 4,503 s each on 4 vCPUs (AMD EPYC, Intel Xeon).", "r²SCAN relaxation, 128 runs (160 atoms): 120 to 863 s each on 16 vCPUs (AMD EPYC, Intel Xeon).", "HSE06 single point, 4 runs (160 atoms): 440 to 1,287 s each on 16 vCPUs (AMD EPYC, Intel Xeon)."]}